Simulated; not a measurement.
{"formula": "Mg3CoO4", "space_group": "Cmmm", "property": "relaxed structure and formation energy", "method": {"name": "r²SCAN+U (U = 2.3 eV on Co)", "program": "dft", "known_error": "On oxides and halides with a U in our tests, it missed measured formation enthalpies by 0.03 eV per atom and volumes by 1% on average. Its competing phases and elements may have used any of our builds. Put on one zero, their energies agreed within 0.13 meV per atom in nine of ten, but about one magnetic run in fifty ended in another state."}, "notes": ["A learned potential took the relaxation's first steps, and DFT finished it. No distortion of lower symmetry was looked for, except any that an order of spins or orbitals brings, so the crystal may be unstable against one.", "The hull is built from a list of measured and predicted phases of these elements, in the same method. Most of those were relaxed by a learned potential and then loosely by DFT, which in a few left the potential's cell as it was.", "The energies of the metals with a U, and of O₂, F₂ and Cl₂, each have a shift that is fitted to measured formation enthalpies.", "A label such as Mg1 counts that element's sites, in the structure's order.", "The formation energy is relative to hcp Mg, Co's fitted energy and O₂'s fitted energy.", "Its gap is called direct or indirect in the zone of the magnetic cell, which is twice as large as the crystal's primitive cell and folds its bands.", "In our tests on oxides, the gap in r²SCAN with a U missed measured ones by 0.5 eV on average, and was about as often too wide as too narrow.", "r²SCAN+U can choose the wrong magnetic order, or give one to a crystal that really has none."], "caution": "Some of these results are doubtful; see the notes after them.", "structure": {"cell": {"a": 5.959, "b": 8.451, "c": 2.984}, "sites": [["Mg", "2a", 0, 0, 0], ["Mg", "4f", 0.25, 0.25, 0.5], ["Co", "2b", 0.5, 0, 0], ["O", "4h", 0.2455, 0, 0.5], ["O", "4i", 0, 0.2468, 0]], "relaxed_in": "r²SCAN+U (U = 2.3 eV on Co)", "before_relaxation": {"source": "a calculated one from the Open Quantum Materials Database", "space_group": "Cmmm", "cell": {"a": 5.913, "b": 8.489, "c": 2.96}, "sites": [["Mg", "2a", 0, 0, 0], ["Mg", "4f", 0.25, 0.25, 0.5], ["Co", "2b", 0.5, 0, 0], ["O", "4h", 0.2491, 0, 0.5], ["O", "4i", 0, 0.2428, 0]]}}, "values": {"formation_energy_eV_per_atom": -2.594, "energy_above_hull_meV_per_atom": 2, "band_gap_eV": 3.32, "gap_is_direct": false, "least_direct_gap_eV": 3.34, "density_g_per_cm3": 4.33, "volume_Å3_per_atom": 9.39, "magnetic_order": "antiferromagnetic", "kind_of_order_is_decided_in_this_method": true, "net_moment_μB_per_formula_unit": 0.0, "dimensions_of_bonding": 3, "is_polar": false, "nearest_neighbours_Å": {"Mg–O": 2.09, "Co–O": 2.13}, "neighbours": {"Mg1": "6 O at 2.09 Å [MgO₆ octahedron]", "Mg2": "6 O at 2.11 Å [MgO₆ octahedron]", "Co": "6 O (4 at 2.13 and 2 at 2.14 Å) [CoO₆ octahedron]", "O1": "4 Mg (2 at 2.09 and 2 at 2.11 Å) and 2 Co at 2.13 Å", "O2": "5 Mg (1 at 2.09 and 4 at 2.11 Å) and 1 Co at 2.14 Å"}, "shortest_distances_of_other_pairs_Å": {"Mg–Mg": 2.98, "Mg–Co": 2.98, "Co–Co": 2.98}, "lowest_mixture_of_other_formulas": [{"formula": "Mg3Co2O5", "space_group": "C2/m", "share_of_atoms": 0.625, "formation_energy_eV_per_atom": -2.325, "structure_is_by_analogy": true}, {"formula": "MgO", "space_group": "Fm-3m", "share_of_atoms": 0.375, "formation_energy_eV_per_atom": -3.047, "structure_is_from": "the Materials Project"}], "energy_above_that_mixture_meV_per_atom": 2}, "notes_on_the_results": {"notes": ["Through its 6 O, Mg1 shares edges with 10 Mg and 2 Co, and corners with 6 Co. Through its 6 O, Mg2 shares edges with 8 Mg and 4 Co, and corners with 6 Mg (Mg–O–Mg 179°). Through its 6 O, Co shares edges with 10 Mg and 2 Co, and corners with 6 Mg.", "Another structure of this formula, one from the Materials Project in space group Pm-3m, lies 4 meV per atom below the crystal, which counts as a tie, and has nearly the same volume.", "Occupations of the d shells' natural orbitals, out of 1 for each spin, with U = 2.3 eV on Co: Co, majority 1.00 × 5 and minority 0.99 × 2, 0.13, 0.12, 0.05.", "The electrons with a U may settle in several states, and this is the lowest that a search found in this cell. The orbitals with a U have less symmetry than the starting structure, and the atoms were free to follow."]}, "run_times": {"relaxation_and_ground_state": ["The learned potential PET-OMat, first guess at the structure, which DFT may not use (8 atoms): 10 s on 4 vCPUs (AMD EPYC).", "r²SCAN+U single point, 2 runs (8 atoms, 120 k-points, spin-polarised): 11 to 12 s each on 4 vCPUs (AMD EPYC).", "r²SCAN+U search for the lowest filling of the orbitals, 2 runs (spin-polarised, light settings): 7 s (16 atoms, 20 k-points) and 35 s (8 atoms, 45 k-points) on 4 vCPUs (AMD EPYC).", "r²SCAN+U single point, 17 runs: from 6 s (8 atoms, 120 k-points, light settings) to 14 s (8 atoms, 120 k-points, spin-polarised) on 4 vCPUs, summing to 2.7 min.", "r²SCAN+U single point (32 atoms, 32 k-points, spin-polarised, light settings): 11 s on 16 vCPUs (AMD EPYC).", "r²SCAN+U relaxation (8 atoms, 120 k-points, spin-polarised, 5 steps): 15 s on 4 vCPUs (AMD EPYC).", "r²SCAN+U relaxation, 4 runs (spin-polarised): from 9 s (8 atoms, 120 k-points, 5 steps) to 15 s (16 atoms, 270 k-points, 2 steps) on 16 vCPUs (AMD EPYC), summing to 49 s.", "r²SCAN+U single point with band energies, 2 runs (16 atoms, 270 k-points, spin-polarised): 14 s (bands at 130 k-points) and 16 s (bands at 50 k-points) on 16 vCPUs (AMD EPYC).", "Together these used 41 vCPU-minutes."]}}